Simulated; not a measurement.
{"material": "Al on GaP(001)", "family": "semiconductors under one contact", "design": {"semiconductor": "GaP", "face": "(001)", "contact": "Al"}, "name": "Al on GaP(001)", "semiconductor": "GaP", "semiconductor_face": "(001)", "contact": "Al", "contact_structure": "fcc", "contact_space_group": "Fm-3m", "spin": "none, so any magnetic order is left out", "terminating_element": null, "segregated_element": null, "method": "Periodic cells of alternating semiconductor and contact, each with two interfaces and its own orientation of the contact, which takes the strain. The learned potential PET-MAD chose each cell's endings and arrangement. Our DFT code then relaxed all but the semiconductor's middle in r²SCAN (PAW, 480 eV). A barrier joins r²SCAN's Fermi level to the bulk's HSE06 band edges through the electrostatic potential in that middle, with spin–orbit coupling in the valence edge. It and the interface energy are means of the cell's two interfaces. The interface energy is against the bulk semiconductor and the strained contact, whose strain energy is the learned potential's, at the chemical potentials given, which are in the middle of any range that is left free, and against the pure element for any added atoms. That with no reservoir has each cell at the potentials that favour it least, of those that the two crystals allow. A relaxation has settled once its forces are under 0.12 eV/Å and the next step promises under 0.03 eV, or once they are under 0.35 eV/Å and two steps have gained under 0.03 eV.", "check_against_measurements": {"summary": "The calculated electron barriers were compared with 84 published values, for cleanly laid metals and a few silicides on 16 semiconductors, and their difference between two semiconductors under one contact was 0.42 eV off (root mean square), or 0.38 eV without two partly finished cases. Diamond, SiC, GaN and ZnO were then set aside, as their barriers had been 0.6 to 1.2 eV off in separate checks of changing the contact, and on the other eleven it was 0.30 eV off, against 0.58 eV for predicting none, with barriers that were 0.16 eV too low on average, and nearly 0.4 eV on ZnS, ZnTe and CdTe. The difference between two contacts on one III–V crystal was worse than predicting none, and so was that between two nitrides or other such compounds on Si or Ge. On Ge, counting a later comparison, six of the seven contacts that were calculated under 0.35 eV measure 0.49 to 0.60. The ordered alloys, InAs, GaSb, AlSb, AlP, BP, BAs, BeTe, CdSe, the polar faces of CdS, compound contacts on any of these but Si and Ge, hole barriers, interface energies and the effect of changing the face are unchecked.", "properties": {"electron barrier": {"bar": "missed, with an error in a change of 0.42 eV, against a bar of 0.40 and 1.50 for predicting no change, once two partly finished cases are counted", "least_change_taken_as_resolved": "0.45 eV"}}, "failed": {"a barrier's change between two contacts on one III–V crystal": "an error in a change of 0.22 eV, against a bar of 0.40 and 0.17 for predicting no change", "a barrier's change between two nitrides or other such compounds on Si or Ge": "an error in a change of 0.36 eV, against a bar of 0.40 and 0.26 for predicting no change"}}, "notes": ["every interface is clean and at 0 K; the search lets the outer 3 to 4 Å of each crystal mix, which for a reactive metal can take up most or all of the contact, as that may be only 11 Å thick", "the search is short and can miss the lowest arrangement, and the barriers have no image lowering or band bending", "the k-mesh is shifted to leave out the zone's centre, so states at a band's very edge aren't sampled; a negative barrier means that the Fermi level lies in the band, and its size is rough", "VASP supplied the band edges' small steps from the k-mesh to the true extrema, and the spin–orbit shift"], "caution": "Some of these results are doubtful; see the notes after them.", "electron_barrier_eV": 1.29, "hole_barrier_eV": 0.94, "hse06_band_gap_eV": 2.23, "interface_energy_J_per_m2": 0.34, "interface_energy_with_no_reservoir_J_per_m2": 0.78, "values_are": "means over the cells", "cells_without_a_result": 0, "barrier_standard_error_eV": 0.08, "barrier_standard_error_is": "from the 0.14 eV by which such a contact's cells usually scatter", "chemical_potentials_against_the_elements_eV": {"Ga": -0.53, "P": -0.53, "Al": 0.0}, "cells": [{"contact_face": "(110)", "contact_strains_percent": [2.4, -3.5], "area_angstrom2": 44.6, "formula": "Al36Ga24P31", "electron_barrier_eV": 1.32, "hole_barrier_eV": 0.91, "interface_energy_J_per_m2": 0.13, "k_mesh": [6, 4, 1], "largest_force_eV_per_angstrom": 0.027, "relaxation_settled": true, "thickest_mixed_layer_angstrom": 1.4, "contact_atoms": 36, "contact_atoms_over_3.6_angstrom_from_the_semiconductors": 22, "structure_from_the_learned_potential": {"lattice_angstrom": [[3.854, 3.854, 0.0], [-7.707, 3.854, 0.0], [-1.92, -1.923, 39.417]], "species": ["Al", "Al", "Al", "Al", "Al", "Al", "Al", "Al", "Al", "P", "P", "Al", "Al", "Al", "P", "P", "P", "Ga", "Ga", "Ga", "P", "P", "P", "Ga", "Ga", "Ga", "P", "P", "P", "Ga", "Ga", "Ga", "P", "P", "P", "Ga", "Ga", "Ga", "P", "P", "P", "Ga", "Ga", "Ga", "P", "P", "P", "Ga", "Ga", "Ga", "P", "P", "P", "Ga", "Ga", "Ga", "P", "P", "P", "Ga", "Ga", "Ga", "P", "P", "P", "Al", "Al", "Al", "P", "P", "Al", "Al", "Al", "Al", "Al", "Al", "Al", "Al", "Al", "Al", "Al", "Al", "Al", "Al", "Al", "Al", "Al", "Al", "Al", "Al", "Al"], "cartesian_positions_angstrom": [[-6.619, 4.577, -16.308], [-1.698, 3.708, -16.198], [0.162, 5.656, -16.156], [-4.636, 6.459, -16.157], [-1.196, 1.43, -14.797], [-2.195, 6.107, -14.764], [-4.083, 4.157, -14.712], [1.372, 1.981, -14.02], [-1.785, 3.766, -13.489], [1.911, 3.973, -12.938], [-5.861, 3.789, -12.875], [-3.787, 3.8, -11.698], [-0.048, 3.928, -11.596], [3.779, 3.826, -11.517], [-3.85, 5.713, -10.246], [0.001, 1.956, -10.239], [-3.851, 1.96, -10.203], [-5.778, 5.765, -8.853], [-1.934, 5.786, -8.849], [-1.918, 1.938, -8.84], [1.936, 3.85, -7.501], [-5.789, 3.85, -7.488], [-1.925, 3.861, -7.487], [-3.855, 3.855, -6.126], [-0.002, 0.002, -6.122], [0.007, 3.854, -6.129], [-3.854, 5.781, -4.769], [0.0, 1.927, -4.769], [-3.854, 1.927, -4.769], [-1.927, 1.927, -3.406], [-1.927, 5.781, -3.406], [1.927, 1.927, -3.406], [-1.927, 3.854, -2.044], [-5.781, 3.854, -2.044], [1.927, 3.854, -2.044], [0.0, 0.0, -0.681], [0.0, 3.854, -0.681], [-3.854, 3.854, -0.681], [0.0, 1.927, 0.681], [-3.854, 1.927, 0.681], [-3.854, 5.781, 0.681], [-1.927, 5.781, 2.044], [1.927, 1.927, 2.044], [-1.927, 1.927, 2.044], [-5.781, 3.854, 3.406], [1.927, 3.854, 3.406], [-1.927, 3.854, 3.406], [0.0, 3.854, 4.769], [-3.854, 3.854, 4.769], [0.0, 0.0, 4.769], [-3.854, 1.924, 6.133], [-3.855, 5.782, 6.129], [-0.003, 1.926, 6.13], [1.926, 1.933, 7.485], [-1.928, 5.784, 7.491], [-1.927, 1.92, 7.495], [-1.936, 3.851, 8.848], [-5.778, 3.864, 8.849], [1.929, 3.845, 8.866], [-0.013, 3.844, 10.204], [-3.859, 3.862, 10.213], [-7.691, 3.852, 10.218], [-0.039, 5.777, 11.562], [-0.033, 1.926, 11.6], [-3.791, 5.777, 11.608], [1.951, 2.002, 12.88], [-2.007, 1.97, 12.951], [-1.879, 5.708, 13.054], [-5.715, 3.931, 14.233], [1.798, 3.868, 14.305], [-1.839, 3.71, 14.84], [-0.055, 0.542, 15.373], [-2.228, 6.002, 16.069], [-4.18, 4.118, 16.123], [0.485, 3.104, 16.156], [-4.538, 6.554, 17.514], [0.12, 5.608, 17.512], [-1.787, 3.613, 17.552], [-6.51, 4.682, 17.665], [-2.212, 6.042, 18.967], [-1.273, 1.276, 18.939], [-4.14, 4.134, 18.996], [0.675, 3.215, 18.924], [-6.568, 4.64, 20.418], [-1.723, 3.66, 20.411], [-4.64, 6.566, 20.357], [0.194, 5.577, 20.362], [0.639, 3.179, 21.846], [-2.19, 6.063, 21.802], [-1.275, 1.273, 21.838], [-4.136, 4.137, 21.78]]}, "structure_relaxed_in_r2scan": {"lattice_angstrom": [[3.854, 3.854, 0.0], [-7.707, 3.854, 0.0], [-1.887, -1.886, 39.387]], "species": ["Al", "Al", "Al", "Al", "Al", "Al", "Al", "Al", "Al", "P", "P", "Al", "Al", "Al", "P", "P", "P", "Ga", "Ga", "Ga", "P", "P", "P", "Ga", "Ga", "Ga", "P", "P", "P", "Ga", "Ga", "Ga", "P", "P", "P", "Ga", "Ga", "Ga", "P", "P", "P", "Ga", "Ga", "Ga", "P", "P", "P", "Ga", "Ga", "Ga", "P", "P", "P", "Ga", "Ga", "Ga", "P", "P", "P", "Ga", "Ga", "Ga", "P", "P", "P", "Al", "Al", "Al", "P", "P", "Al", "Al", "Al", "Al", "Al", "Al", "Al", "Al", "Al", "Al", "Al", "Al", "Al", "Al", "Al", "Al", "Al", "Al", "Al", "Al", "Al"], "cartesian_positions_angstrom": [[-6.619, 4.577, -16.317], [-1.724, 3.675, -16.195], [0.138, 5.598, -16.163], [-4.626, 6.449, -16.167], [-1.159, 1.425, -14.796], [-2.209, 6.096, -14.758], [-4.091, 4.122, -14.741], [1.423, 2.006, -14.038], [-1.813, 3.751, -13.472], [1.929, 3.988, -12.928], [-5.878, 3.799, -12.878], [-3.813, 3.809, -11.7], [-0.043, 3.935, -11.608], [3.779, 3.842, -11.497], [-3.855, 5.718, -10.247], [0.004, 1.975, -10.233], [-3.852, 1.964, -10.214], [-5.78, 5.766, -8.863], [-1.935, 5.789, -8.862], [-1.919, 1.943, -8.854], [1.934, 3.853, -7.507], [-5.791, 3.851, -7.488], [-1.924, 3.864, -7.489], [-3.855, 3.854, -6.134], [-0.006, 0.0, -6.129], [0.006, 3.854, -6.136], [-3.854, 5.781, -4.769], [0.0, 1.927, -4.769], [-3.854, 1.927, -4.769], [-1.927, 1.927, -3.406], [-1.927, 5.781, -3.406], [1.927, 1.927, -3.406], [-1.927, 3.854, -2.044], [-5.781, 3.854, -2.044], [1.927, 3.854, -2.044], [0.0, 0.0, -0.681], [0.0, 3.854, -0.681], [-3.854, 3.854, -0.681], [0.0, 1.927, 0.681], [-3.854, 1.927, 0.681], [-3.854, 5.781, 0.681], [-1.927, 5.781, 2.044], [1.927, 1.927, 2.044], [-1.927, 1.927, 2.044], [-5.781, 3.854, 3.406], [1.927, 3.854, 3.406], [-1.927, 3.854, 3.406], [0.0, 3.854, 4.769], [-3.854, 3.854, 4.769], [0.0, 0.0, 4.769], [-3.856, 1.925, 6.132], [-3.855, 5.783, 6.13], [-0.005, 1.927, 6.132], [1.924, 1.934, 7.489], [-1.93, 5.782, 7.496], [-1.932, 1.92, 7.5], [-1.942, 3.852, 8.852], [-5.782, 3.865, 8.85], [1.925, 3.846, 8.868], [-0.019, 3.846, 10.213], [-3.867, 3.861, 10.226], [-7.695, 3.856, 10.225], [-0.038, 5.776, 11.574], [-0.05, 1.928, 11.597], [-3.797, 5.784, 11.606], [1.935, 2.01, 12.86], [-2.01, 1.968, 12.972], [-1.887, 5.736, 13.056], [-5.719, 3.945, 14.215], [1.794, 3.854, 14.302], [-1.84, 3.739, 14.831], [-0.061, 0.503, 15.382], [-2.224, 6.018, 16.101], [-4.198, 4.123, 16.129], [0.482, 3.07, 16.156], [-4.541, 6.543, 17.539], [0.14, 5.621, 17.55], [-1.777, 3.618, 17.563], [-6.523, 4.669, 17.672], [-2.21, 6.037, 18.978], [-1.262, 1.268, 18.95], [-4.138, 4.125, 18.992], [0.684, 3.218, 18.921], [-6.563, 4.645, 20.415], [-1.708, 3.662, 20.4], [-4.642, 6.559, 20.346], [0.208, 5.57, 20.361], [0.64, 3.184, 21.834], [-2.174, 6.077, 21.776], [-1.263, 1.269, 21.83], [-4.115, 4.142, 21.777]]}}, {"contact_face": "(110)", "contact_strains_percent": [2.4, -3.5], "area_angstrom2": 89.1, "formula": "Al66Ga54P62", "electron_barrier_eV": 1.27, "hole_barrier_eV": 0.96, "interface_energy_J_per_m2": 0.49, "k_mesh": [4, 2, 1], "largest_force_eV_per_angstrom": 0.058, "relaxation_settled": true, "thickest_mixed_layer_angstrom": 1.0, "contact_atoms": 66, "contact_atoms_over_3.6_angstrom_from_the_semiconductors": 40, "structure_from_the_learned_potential": {"lattice_angstrom": [[7.707, 0.0, 0.0], [0.0, 11.561, 0.0], [3.77, -2.937, 39.188]], "species": ["Al", "Al", "Al", "Al", "Al", "Al", "Al", "Al", "Al", "Al", "Al", "Al", "Al", "Al", "Al", "Al", "Al", "Al", "Al", "Al", "Al", "Al", "P", "P", "P", "P", "P", "P", "Ga", "Ga", "Ga", "Ga", "Ga", "Ga", "P", "P", "P", "P", "P", "P", "Ga", "Ga", "Ga", "Ga", "Ga", "Ga", "P", "P", "P", "P", "P", "P", "Ga", "Ga", "Ga", "Ga", "Ga", "Ga", "P", "P", "P", "P", "P", "P", "Ga", "Ga", "Ga", "Ga", "Ga", "Ga", "P", "P", "P", "P", "P", "P", "Ga", "Ga", "Ga", "Ga", "Ga", "Ga", "P", "P", "P", "P", "P", "P", "Ga", "Ga", "Ga", "Ga", "Ga", "Ga", "P", "P", "P", "P", "P", "P", "Ga", "Ga", "Ga", "Ga", "Ga", "Ga", "P", "P", "P", "P", "P", "P", "Ga", "Ga", "Ga", "Ga", "Ga", "Ga", "P", "P", "P", "P", "P", "P", "Ga", "Ga", "Ga", "Ga", "Ga", "Ga", "P", "P", "P", "P", "P", "P", "Al", "Al", "Al", "Al", "Al", "Al", "P", "P", "Al", "Al", "Al", "Al", "Al", "Al", "Al", "Al", "Al", "Al", "Al", "Al", "Al", "Al", "Al", "Al", "Al", "Al", "Al", "Al", "Al", "Al", "Al", "Al", "Al", "Al", "Al", "Al", "Al", "Al", "Al", "Al", "Al", "Al", "Al", "Al", "Al", "Al"], "cartesian_positions_angstrom": [[5.779, 9.624, -17.361], [1.925, 9.624, -17.361], [5.778, 3.814, -17.41], [1.925, 3.814, -17.409], [5.779, 0.908, -17.405], [1.926, 0.908, -17.404], [1.926, 6.731, -17.342], [5.78, 6.731, -17.342], [-0.001, 2.348, -16.098], [3.853, 2.348, -16.098], [3.853, 5.282, -16.073], [-0.002, 5.282, -16.073], [-0.0, 11.044, -16.031], [3.854, 11.044, -16.031], [3.855, 8.187, -16.003], [0.001, 8.187, -16.003], [5.785, 9.631, -14.479], [1.931, 9.631, -14.479], [1.925, 5.765, -14.326], [5.779, 5.765, -14.326], [5.781, 1.939, -14.337], [1.927, 1.939, -14.337], [5.782, 7.735, -12.992], [1.928, 7.735, -12.992], [1.927, 11.532, -13.0], [5.781, 11.532, -13.001], [5.782, 3.849, -12.913], [1.928, 3.849, -12.913], [0.001, 7.714, -11.589], [3.854, 7.714, -11.589], [3.854, 11.554, -11.596], [0.0, 11.554, -11.596], [0.001, 3.852, -11.551], [3.855, 3.852, -11.55], [3.854, 9.635, -10.225], [0.001, 9.635, -10.225], [0.001, 5.792, -10.215], [3.855, 5.793, -10.215], [3.855, 1.91, -10.216], [0.002, 1.91, -10.216], [5.782, 9.635, -8.854], [1.928, 9.635, -8.854], [5.782, 5.791, -8.85], [1.929, 5.791, -8.85], [5.782, 1.917, -8.851], [1.929, 1.918, -8.85], [5.781, 3.853, -7.502], [1.927, 3.854, -7.501], [5.781, 11.556, -7.491], [1.928, 11.556, -7.491], [1.927, 7.711, -7.491], [5.781, 7.712, -7.491], [3.855, -0.0, -6.126], [3.855, 3.854, -6.132], [3.855, 7.71, -6.126], [0.001, -0.0, -6.126], [0.001, 3.854, -6.132], [0.001, 7.71, -6.126], [3.854, 1.927, -4.769], [3.854, 5.781, -4.769], [3.854, 9.634, -4.769], [0.0, 1.927, -4.769], [0.0, 5.781, -4.769], [0.0, 9.634, -4.769], [5.781, 9.634, -3.406], [5.781, 1.927, -3.406], [5.781, 5.781, -3.406], [1.927, 9.634, -3.406], [1.927, 1.927, -3.406], [1.927, 5.781, -3.406], [5.781, 0.0, -2.044], [5.781, 3.854, -2.044], [5.781, 7.708, -2.044], [1.927, 0.0, -2.044], [1.927, 3.854, -2.044], [1.927, 7.708, -2.044], [0.0, 7.708, -0.681], [0.0, 0.0, -0.681], [0.0, 3.854, -0.681], [3.854, 7.708, -0.681], [3.854, 0.0, -0.681], [3.854, 3.854, -0.681], [0.0, 9.634, 0.681], [0.0, 1.927, 0.681], [0.0, 5.781, 0.681], [3.854, 9.634, 0.681], [3.854, 1.927, 0.681], [3.854, 5.781, 0.681], [1.927, 5.781, 2.044], [1.927, 9.634, 2.044], [1.927, 1.927, 2.044], [5.781, 5.781, 2.044], [5.781, 9.634, 2.044], [5.781, 1.927, 2.044], [1.927, 7.708, 3.406], [1.927, 0.0, 3.406], [1.927, 3.854, 3.406], [5.781, 7.708, 3.406], [5.781, 0.0, 3.406], [5.781, 3.854, 3.406], [3.854, 3.854, 4.769], [3.854, 7.708, 4.769], [3.854, 0.0, 4.769], [7.708, 3.854, 4.769], [7.708, 7.708, 4.769], [7.708, 0.0, 4.769], [3.853, 5.768, 6.142], [3.851, 9.644, 6.112], [3.852, 1.927, 6.143], [7.706, 5.768, 6.142], [7.705, 9.644, 6.112], [7.706, 1.927, 6.143], [5.778, 9.656, 7.459], [1.925, 9.655, 7.459], [5.78, 5.758, 7.511], [1.926, 5.758, 7.511], [1.926, 1.928, 7.512], [5.78, 1.927, 7.511], [5.773, 7.734, 8.796], [1.919, 7.733, 8.797], [1.923, -0.01, 8.866], [5.777, 11.551, 8.866], [1.931, 3.831, 8.915], [5.784, 3.83, 8.914], [3.846, 7.754, 10.133], [7.699, 7.754, 10.133], [3.851, 11.54, 10.232], [-0.003, 11.541, 10.233], [3.86, 3.822, 10.301], [0.006, 3.822, 10.3], [7.693, 5.862, 11.522], [3.839, 5.863, 11.522], [3.825, 9.615, 11.614], [7.679, 9.615, 11.614], [0.012, 1.842, 11.69], [3.866, 1.841, 11.69], [1.909, 6.264, 12.9], [5.763, 6.262, 12.9], [1.889, 9.274, 13.056], [5.743, 9.277, 13.057], [5.795, 1.695, 13.129], [1.941, 1.697, 13.128], [1.891, 3.984, 13.944], [5.745, 3.982, 13.945], [7.576, 11.078, 14.442], [3.726, 11.075, 14.442], [7.629, 7.845, 14.566], [3.779, 7.845, 14.566], [3.806, 5.157, 14.858], [7.659, 5.157, 14.859], [1.825, 9.555, 15.817], [5.68, 9.555, 15.82], [1.821, 0.937, 15.864], [5.673, 0.937, 15.868], [1.854, 6.699, 16.196], [5.707, 6.698, 16.198], [1.854, 3.69, 16.311], [5.708, 3.69, 16.312], [3.749, 11.009, 17.298], [7.606, 11.01, 17.298], [3.768, 2.242, 17.5], [7.624, 2.242, 17.5], [3.774, 5.182, 17.568], [7.628, 5.182, 17.568], [3.768, 8.184, 17.438], [7.623, 8.184, 17.438], [1.838, 0.831, 18.901], [5.692, 0.832, 18.9], [1.839, 3.767, 19.044], [5.693, 3.767, 19.044], [1.842, 6.699, 18.95], [5.695, 6.699, 18.951], [1.838, 9.594, 18.864], [5.692, 9.594, 18.862], [7.619, 2.312, 20.352], [3.766, 2.312, 20.352], [7.622, 5.259, 20.37], [3.768, 5.259, 20.37], [7.621, 8.124, 20.297], [3.768, 8.124, 20.297], [7.619, 10.977, 20.32], [3.767, 10.977, 20.32]]}, "structure_relaxed_in_r2scan": {"lattice_angstrom": [[7.707, 0.0, 0.0], [0.0, 11.561, 0.0], [3.771, -2.951, 39.215]], "species": ["Al", "Al", "Al", "Al", "Al", "Al", "Al", "Al", "Al", "Al", "Al", "Al", "Al", "Al", "Al", "Al", "Al", "Al", "Al", "Al", "Al", "Al", "P", "P", "P", "P", "P", "P", "Ga", "Ga", "Ga", "Ga", "Ga", "Ga", "P", "P", "P", "P", "P", "P", "Ga", "Ga", "Ga", "Ga", "Ga", "Ga", "P", "P", "P", "P", "P", "P", "Ga", "Ga", "Ga", "Ga", "Ga", "Ga", "P", "P", "P", "P", "P", "P", "Ga", "Ga", "Ga", "Ga", "Ga", "Ga", "P", "P", "P", "P", "P", "P", "Ga", "Ga", "Ga", "Ga", "Ga", "Ga", "P", "P", "P", "P", "P", "P", "Ga", "Ga", "Ga", "Ga", "Ga", "Ga", "P", "P", "P", "P", "P", "P", "Ga", "Ga", "Ga", "Ga", "Ga", "Ga", "P", "P", "P", "P", "P", "P", "Ga", "Ga", "Ga", "Ga", "Ga", "Ga", "P", "P", "P", "P", "P", "P", "Ga", "Ga", "Ga", "Ga", "Ga", "Ga", "P", "P", "P", "P", "P", "P", "Al", "Al", "Al", "Al", "Al", "Al", "P", "P", "Al", "Al", "Al", "Al", "Al", "Al", "Al", "Al", "Al", "Al", "Al", "Al", "Al", "Al", "Al", "Al", "Al", "Al", "Al", "Al", "Al", "Al", "Al", "Al", "Al", "Al", "Al", "Al", "Al", "Al", "Al", "Al", "Al", "Al", "Al", "Al", "Al", "Al"], "cartesian_positions_angstrom": [[5.783, 9.599, -17.336], [1.929, 9.599, -17.335], [5.784, 3.845, -17.435], [1.93, 3.845, -17.434], [5.782, 0.913, -17.392], [1.929, 0.913, -17.392], [1.928, 6.734, -17.31], [5.781, 6.734, -17.31], [-0.001, 2.379, -16.119], [3.853, 2.379, -16.119], [3.855, 5.273, -16.079], [0.001, 5.273, -16.079], [0.002, 11.006, -16.01], [3.856, 11.006, -16.01], [3.856, 8.178, -15.918], [0.002, 8.178, -15.918], [5.782, 9.609, -14.474], [1.928, 9.609, -14.474], [1.929, 5.799, -14.349], [5.783, 5.799, -14.349], [5.78, 1.945, -14.343], [1.926, 1.945, -14.344], [5.784, 7.733, -12.98], [1.93, 7.733, -12.98], [1.926, 11.532, -13.026], [5.78, 11.532, -13.026], [5.78, 3.867, -12.939], [1.926, 3.867, -12.939], [0.002, 7.708, -11.592], [3.856, 7.708, -11.592], [3.853, 11.556, -11.623], [-0.001, 11.556, -11.623], [0.0, 3.855, -11.571], [3.854, 3.855, -11.571], [3.854, 9.64, -10.238], [0.001, 9.64, -10.238], [0.001, 5.787, -10.22], [3.854, 5.787, -10.22], [3.854, 1.912, -10.236], [0.0, 1.912, -10.236], [5.781, 9.639, -8.871], [1.927, 9.639, -8.87], [5.781, 5.786, -8.86], [1.928, 5.786, -8.859], [5.781, 1.917, -8.869], [1.927, 1.917, -8.868], [5.781, 3.85, -7.505], [1.927, 3.85, -7.505], [5.781, 11.558, -7.497], [1.927, 11.558, -7.497], [1.927, 7.713, -7.499], [5.781, 7.714, -7.499], [3.854, -0.001, -6.133], [3.854, 3.852, -6.137], [3.854, 7.709, -6.134], [0.0, -0.001, -6.133], [0.0, 3.852, -6.137], [-0.0, 7.709, -6.134], [3.854, 1.927, -4.769], [3.854, 5.781, -4.769], [3.854, 9.634, -4.769], [0.0, 1.927, -4.769], [0.0, 5.781, -4.769], [0.0, 9.634, -4.769], [5.781, 9.634, -3.406], [5.781, 1.927, -3.406], [5.781, 5.781, -3.406], [1.927, 9.634, -3.406], [1.927, 1.927, -3.406], [1.927, 5.781, -3.406], [5.781, 0.0, -2.044], [5.781, 3.854, -2.044], [5.781, 7.708, -2.044], [1.927, 0.0, -2.044], [1.927, 3.854, -2.044], [1.927, 7.708, -2.044], [0.0, 7.708, -0.681], [0.0, 0.0, -0.681], [0.0, 3.854, -0.681], [3.854, 7.708, -0.681], [3.854, 0.0, -0.681], [3.854, 3.854, -0.681], [0.0, 9.634, 0.681], [0.0, 1.927, 0.681], [0.0, 5.781, 0.681], [3.854, 9.634, 0.681], [3.854, 1.927, 0.681], [3.854, 5.781, 0.681], [1.927, 5.781, 2.044], [1.927, 9.634, 2.044], [1.927, 1.927, 2.044], [5.781, 5.781, 2.044], [5.781, 9.634, 2.044], [5.781, 1.927, 2.044], [1.927, 7.708, 3.406], [1.927, 0.0, 3.406], [1.927, 3.854, 3.406], [5.781, 7.708, 3.406], [5.781, 0.0, 3.406], [5.781, 3.854, 3.406], [3.854, 3.854, 4.769], [3.854, 7.708, 4.769], [3.854, 0.0, 4.769], [7.708, 3.854, 4.769], [7.708, 7.708, 4.769], [7.708, 0.0, 4.769], [3.852, 5.769, 6.141], [3.849, 9.644, 6.117], [3.851, 1.929, 6.144], [7.706, 5.769, 6.141], [7.703, 9.644, 6.117], [7.705, 1.929, 6.144], [5.776, 9.661, 7.47], [1.922, 9.661, 7.47], [5.778, 5.753, 7.513], [1.924, 5.753, 7.514], [1.923, 1.933, 7.519], [5.777, 1.933, 7.518], [5.771, 7.731, 8.794], [1.917, 7.731, 8.794], [1.92, -0.001, 8.874], [5.774, 11.56, 8.874], [1.925, 3.836, 8.924], [5.779, 3.836, 8.923], [3.842, 7.751, 10.132], [7.696, 7.751, 10.132], [3.847, 11.554, 10.244], [-0.007, 11.554, 10.244], [3.852, 3.828, 10.315], [-0.002, 3.828, 10.315], [7.685, 5.876, 11.532], [3.831, 5.877, 11.532], [3.826, 9.62, 11.605], [7.68, 9.62, 11.605], [0.001, 1.848, 11.706], [3.854, 1.847, 11.706], [1.9, 6.321, 12.904], [5.754, 6.321, 12.904], [1.891, 9.221, 13.031], [5.745, 9.22, 13.031], [5.782, 1.705, 13.138], [1.928, 1.706, 13.138], [1.885, 4.004, 13.92], [5.739, 4.004, 13.92], [7.624, 11.008, 14.442], [3.771, 11.007, 14.442], [7.644, 7.892, 14.597], [3.79, 7.892, 14.597], [3.803, 5.185, 14.826], [7.657, 5.185, 14.826], [1.845, 9.548, 15.807], [5.699, 9.548, 15.807], [1.84, 0.907, 15.845], [5.694, 0.908, 15.845], [1.86, 6.687, 16.191], [5.713, 6.687, 16.191], [1.857, 3.682, 16.282], [5.711, 3.682, 16.282], [3.767, 11.014, 17.264], [7.62, 11.014, 17.264], [3.776, 2.24, 17.479], [7.63, 2.24, 17.479], [3.78, 5.193, 17.57], [7.634, 5.193, 17.57], [3.777, 8.179, 17.46], [7.631, 8.179, 17.46], [1.846, 0.84, 18.9], [5.7, 0.84, 18.9], [1.848, 3.75, 19.01], [5.702, 3.751, 19.01], [1.85, 6.686, 18.966], [5.703, 6.686, 18.966], [1.847, 9.608, 18.845], [5.7, 9.608, 18.845], [7.627, 2.341, 20.359], [3.773, 2.341, 20.359], [7.628, 5.238, 20.382], [3.774, 5.238, 20.382], [7.627, 8.12, 20.314], [3.774, 8.12, 20.314], [7.627, 10.972, 20.329], [3.774, 10.972, 20.329]]}}, {"contact_face": "(100)", "contact_strains_percent": [-3.5, -3.5], "area_angstrom2": 59.4, "formula": "Al48Ga32P36", "electron_barrier_eV": 1.29, "hole_barrier_eV": 0.94, "interface_energy_J_per_m2": 0.4, "k_mesh": [4, 4, 1], "largest_force_eV_per_angstrom": 0.055, "relaxation_settled": true, "thickest_mixed_layer_angstrom": 0.0, "contact_atoms": 48, "contact_atoms_over_3.6_angstrom_from_the_semiconductors": 32, "structure_from_the_learned_potential": {"lattice_angstrom": [[7.707, 0.0, 0.0], [0.0, 7.707, 0.0], [1.926, -1.929, 37.02]], "species": ["Al", "Al", "Al", "Al", "Al", "Al", "Al", "Al", "Al", "Al", "Al", "Al", "P", "P", "P", "P", "Ga", "Ga", "Ga", "Ga", "P", "P", "P", "P", "Ga", "Ga", "Ga", "Ga", "P", "P", "P", "P", "Ga", "Ga", "Ga", "Ga", "P", "P", "P", "P", "Ga", "Ga", "Ga", "Ga", "P", "P", "P", "P", "Ga", "Ga", "Ga", "Ga", "P", "P", "P", "P", "Ga", "Ga", "Ga", "Ga", "P", "P", "P", "P", "Ga", "Ga", "Ga", "Ga", "P", "P", "P", "P", "Ga", "Ga", "Ga", "Ga", "P", "P", "P", "P", "Al", "Al", "Al", "Al", "Al", "Al", "Al", "Al", "Al", "Al", "Al", "Al", "Al", "Al", "Al", "Al", "Al", "Al", "Al", "Al", "Al", "Al", "Al", "Al", "Al", "Al", "Al", "Al", "Al", "Al", "Al", "Al", "Al", "Al", "Al", "Al"], "cartesian_positions_angstrom": [[7.708, 5.785, -13.767], [7.708, 1.931, -13.767], [3.854, 5.785, -13.767], [3.854, 1.931, -13.767], [1.927, 0.006, -13.568], [5.781, 3.859, -13.568], [5.781, 0.006, -13.568], [1.927, 3.859, -13.568], [0.0, 7.705, -11.664], [0.0, 3.852, -11.664], [3.854, 7.705, -11.663], [3.854, 3.852, -11.662], [0.001, 1.925, -10.241], [0.001, 5.778, -10.241], [3.855, 1.924, -10.238], [3.855, 5.779, -10.238], [1.926, 5.78, -8.851], [5.782, 1.927, -8.851], [1.926, 1.927, -8.851], [5.782, 5.78, -8.851], [1.93, -0.001, -7.494], [5.78, -0.001, -7.494], [5.78, 3.853, -7.494], [1.929, 3.853, -7.494], [3.855, 3.855, -6.124], [3.855, 0.001, -6.124], [0.001, 3.855, -6.126], [0.001, 0.001, -6.126], [3.854, 5.781, -4.769], [3.854, 1.927, -4.769], [0.0, 5.781, -4.769], [0.0, 1.927, -4.769], [5.781, 1.927, -3.406], [5.781, 5.781, -3.406], [1.927, 1.927, -3.406], [1.927, 5.781, -3.406], [5.781, 3.854, -2.044], [5.781, 0.0, -2.044], [1.927, 3.854, -2.044], [1.927, 0.0, -2.044], [0.0, 0.0, -0.681], [0.0, 3.854, -0.681], [3.854, 0.0, -0.681], [3.854, 3.854, -0.681], [0.0, 1.927, 0.681], [0.0, 5.781, 0.681], [3.854, 1.927, 0.681], [3.854, 5.781, 0.681], [1.927, 5.781, 2.044], [1.927, 1.927, 2.044], [5.781, 5.781, 2.044], [5.781, 1.927, 2.044], [1.927, 0.0, 3.406], [1.927, 3.854, 3.406], [5.781, 0.0, 3.406], [5.781, 3.854, 3.406], [3.854, 3.854, 4.769], [3.854, 0.0, 4.769], [7.708, 3.854, 4.769], [7.708, 0.0, 4.769], [3.852, 5.78, 6.132], [3.852, 1.926, 6.133], [7.707, 5.78, 6.132], [7.707, 1.926, 6.132], [1.926, 1.927, 7.491], [5.781, 5.781, 7.488], [5.78, 1.927, 7.489], [1.926, 5.781, 7.49], [5.778, 3.854, 8.855], [1.926, 3.854, 8.857], [5.779, 7.706, 8.856], [1.926, -0.001, 8.858], [3.854, 3.853, 10.216], [7.706, 3.853, 10.215], [-0.001, 7.708, 10.215], [3.854, 0.0, 10.216], [3.851, 5.78, 11.601], [-0.002, 5.78, 11.6], [3.851, 1.926, 11.602], [-0.002, 1.926, 11.601], [5.778, 5.774, 13.023], [1.924, 5.774, 13.023], [5.778, 1.921, 13.023], [1.925, 1.921, 13.024], [5.778, 7.703, 14.931], [1.924, 7.703, 14.932], [5.778, 3.849, 14.931], [1.924, 3.849, 14.932], [7.705, 5.776, 15.13], [3.851, 1.923, 15.13], [7.705, 1.923, 15.13], [3.851, 5.776, 15.13], [5.777, 5.781, 17.129], [3.851, 3.854, 17.09], [5.777, 1.927, 17.129], [3.851, 7.708, 17.09], [1.924, 5.781, 17.129], [7.704, 3.854, 17.09], [1.924, 1.927, 17.129], [7.704, 7.708, 17.09], [3.852, 5.781, 19.234], [1.925, 3.853, 19.152], [3.852, 1.927, 19.234], [1.925, 7.706, 19.152], [7.705, 5.781, 19.234], [5.779, 3.853, 19.152], [7.705, 1.927, 19.234], [5.779, 7.706, 19.152], [1.925, 5.782, 21.257], [7.706, 3.856, 21.296], [1.925, 1.928, 21.257], [7.706, 7.709, 21.296], [5.779, 5.782, 21.257], [3.852, 3.856, 21.296], [5.779, 1.928, 21.257], [3.852, 7.709, 21.296]]}, "structure_relaxed_in_r2scan": {"lattice_angstrom": [[7.707, 0.0, 0.0], [0.0, 7.707, 0.0], [1.924, -1.928, 37.042]], "species": ["Al", "Al", "Al", "Al", "Al", "Al", "Al", "Al", "Al", "Al", "Al", "Al", "P", "P", "P", "P", "Ga", "Ga", "Ga", "Ga", "P", "P", "P", "P", "Ga", "Ga", "Ga", "Ga", "P", "P", "P", "P", "Ga", "Ga", "Ga", "Ga", "P", "P", "P", "P", "Ga", "Ga", "Ga", "Ga", "P", "P", "P", "P", "Ga", "Ga", "Ga", "Ga", "P", "P", "P", "P", "Ga", "Ga", "Ga", "Ga", "P", "P", "P", "P", "Ga", "Ga", "Ga", "Ga", "P", "P", "P", "P", "Ga", "Ga", "Ga", "Ga", "P", "P", "P", "P", "Al", "Al", "Al", "Al", "Al", "Al", "Al", "Al", "Al", "Al", "Al", "Al", "Al", "Al", "Al", "Al", "Al", "Al", "Al", "Al", "Al", "Al", "Al", "Al", "Al", "Al", "Al", "Al", "Al", "Al", "Al", "Al", "Al", "Al", "Al", "Al"], "cartesian_positions_angstrom": [[7.71, 5.782, -13.732], [7.71, 1.929, -13.732], [3.856, 5.782, -13.732], [3.856, 1.929, -13.732], [1.929, 0.002, -13.612], [5.782, 3.856, -13.612], [5.782, 0.002, -13.612], [1.929, 3.856, -13.612], [0.002, 7.708, -11.684], [0.002, 3.854, -11.684], [3.856, 7.708, -11.683], [3.856, 3.854, -11.683], [0.002, 1.927, -10.25], [0.002, 5.781, -10.25], [3.856, 1.927, -10.247], [3.856, 5.781, -10.247], [1.928, 5.78, -8.864], [5.784, 1.927, -8.864], [1.928, 1.927, -8.864], [5.784, 5.78, -8.864], [1.929, -0.0, -7.499], [5.781, -0.0, -7.499], [5.781, 3.854, -7.499], [1.929, 3.854, -7.499], [3.855, 3.854, -6.135], [3.855, 0.0, -6.135], [0.001, 3.854, -6.136], [0.001, 0.0, -6.136], [3.854, 5.781, -4.769], [3.854, 1.927, -4.769], [0.0, 5.781, -4.769], [0.0, 1.927, -4.769], [5.781, 1.927, -3.406], [5.781, 5.781, -3.406], [1.927, 1.927, -3.406], [1.927, 5.781, -3.406], [5.781, 3.854, -2.044], [5.781, 0.0, -2.044], [1.927, 3.854, -2.044], [1.927, 0.0, -2.044], [0.0, 0.0, -0.681], [0.0, 3.854, -0.681], [3.854, 0.0, -0.681], [3.854, 3.854, -0.681], [0.0, 1.927, 0.681], [0.0, 5.781, 0.681], [3.854, 1.927, 0.681], [3.854, 5.781, 0.681], [1.927, 5.781, 2.044], [1.927, 1.927, 2.044], [5.781, 5.781, 2.044], [5.781, 1.927, 2.044], [1.927, 0.0, 3.406], [1.927, 3.854, 3.406], [5.781, 0.0, 3.406], [5.781, 3.854, 3.406], [3.854, 3.854, 4.769], [3.854, 0.0, 4.769], [7.708, 3.854, 4.769], [7.708, 0.0, 4.769], [3.853, 5.78, 6.134], [3.853, 1.927, 6.134], [7.708, 5.78, 6.134], [7.708, 1.927, 6.134], [1.926, 1.926, 7.499], [5.78, 5.78, 7.497], [5.78, 1.926, 7.498], [1.926, 5.78, 7.498], [5.78, 3.853, 8.86], [1.927, 3.853, 8.861], [5.78, 7.707, 8.861], [1.927, -0.0, 8.862], [3.854, 3.852, 10.224], [7.707, 3.852, 10.224], [-0.0, 7.706, 10.224], [3.854, -0.001, 10.225], [3.853, 5.779, 11.608], [0.0, 5.779, 11.608], [3.853, 1.926, 11.608], [0.0, 1.926, 11.608], [5.78, 5.778, 13.042], [1.926, 5.778, 13.042], [5.78, 1.924, 13.042], [1.926, 1.924, 13.042], [5.779, 7.705, 14.969], [1.925, 7.705, 14.969], [5.779, 3.852, 14.969], [1.925, 3.852, 14.969], [7.706, 5.778, 15.088], [3.852, 1.925, 15.088], [7.706, 1.925, 15.088], [3.852, 5.778, 15.088], [5.779, 5.778, 17.174], [3.853, 3.852, 17.127], [5.779, 1.925, 17.174], [3.853, 7.706, 17.127], [1.926, 5.778, 17.174], [7.706, 3.852, 17.127], [1.926, 1.925, 17.174], [7.706, 7.706, 17.127], [3.852, 5.78, 19.179], [1.925, 3.853, 19.219], [3.852, 1.926, 19.179], [1.925, 7.707, 19.219], [7.706, 5.78, 19.179], [5.779, 3.853, 19.219], [7.706, 1.926, 19.179], [5.779, 7.707, 19.219], [1.926, 5.78, 21.223], [7.706, 3.853, 21.27], [1.926, 1.926, 21.223], [7.706, 7.707, 21.27], [5.78, 5.78, 21.223], [3.853, 3.853, 21.27], [5.78, 1.926, 21.223], [3.853, 7.707, 21.27]]}}], "notes_on_the_results": {"notes": ["in cells 1, 2 and 3 the two interfaces together are rich in the semiconductor's anions, as the search could choose among a face's endings and add atoms; a real contact with fewer to draw on could have another barrier", "the search could add or remove atoms at the chemical potentials given, as if from a reservoir, and the interface energy includes what that gained; had the two crystals been their only source, with pure elements left over, the same cells would give 0.78 J/m², or less if those elements reacted in turn"]}, "run_times": ["structure search with the learned potential PET-MAD, 7 runs (91 to 194 atoms): 334 to 979 s each on 16 vCPUs (AMD EPYC, Intel Xeon).", "r²SCAN relaxation in our DFT code, 3 runs (91 to 182 atoms): 59 to 119 s each on 16 vCPUs (AMD EPYC).", "r²SCAN single point in our DFT code (91 atoms): 156 s on 16 vCPUs (AMD EPYC).", "r²SCAN single point in our DFT code, 2 runs (116 to 182 atoms): 144 to 186 s each on 16 vCPUs (AMD EPYC, Intel Xeon)."]}